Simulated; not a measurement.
{"formula": "AgSb3S6", "space_group": "P2_1/m", "property": "electric field gradients and quadrupole couplings", "method": {"name": "r²SCAN", "program": "dft", "known_error": "In our tests on 74 crystals, 83 quadrupole couplings of various elements lay typically 10% from the measured ones, and within 25% four times in five, though small ones can be far off."}, "notes": ["The gradients are for atoms at rest. Vzz is the tensor's principal value of largest size. A coupling is the size of eQVzz/h, for the isotope's tabulated quadrupole moment Q (Stone, IAEA, INDC(NDS)-0833, 2021). A site's number counts its element's sites in the structure's order.", "Spin–orbit coupling is left out, which can move the gradients at and beside Sb. In our tests it moved some heavy elements' by next to nothing, and Bi's in Bi₂Se₃ by over half."], "caution": "Some of these results are doubtful; see the notes after them.", "structure": {"cell": {"a": 9.78, "b": 3.754, "c": 13.164, "beta": 99.4}, "sites": [["Ag", "2e", 0.0238, 0.25, 0.1357], ["Sb", "2e", 0.132, 0.25, 0.6], ["Sb", "2e", 0.421, 0.25, 0.3197], ["Sb", "2e", 0.6683, 0.25, 0.9443], ["S", "2e", 0.1509, 0.25, 0.9833], ["S", "2e", 0.406, 0.25, 0.6026], ["S", "2e", 0.5118, 0.25, 0.1561], ["S", "2e", 0.7713, 0.25, 0.7855], ["S", "2e", 0.8694, 0.25, 0.2683], ["S", "2e", 0.868, 0.25, 0.547]], "relaxed_in": "r²SCAN", "starting_structure": "a calculated one from the Alexandria database"}, "values": {"sites": {"Ag": {"Vzz_1e21_V_per_m2": -5.93, "asymmetry": 0.5}, "Sb1": {"Vzz_1e21_V_per_m2": 2.27, "asymmetry": 0.21, "Vzz_axis": "at 51° to its shortest bond (to S)", "isotope": "121Sb", "quadrupole_coupling_size_MHz": 29.8, "highest_NQR_line_MHz": 8.86}, "Sb2": {"Vzz_1e21_V_per_m2": -17.6, "asymmetry": 0.26, "Vzz_axis": "at 13° to its shortest bond (to S)", "isotope": "121Sb", "quadrupole_coupling_size_MHz": 231, "highest_NQR_line_MHz": 68.4}, "Sb3": {"Vzz_1e21_V_per_m2": -17.1, "asymmetry": 0.21, "Vzz_axis": "towards a neighbouring S", "isotope": "121Sb", "quadrupole_coupling_size_MHz": 225, "highest_NQR_line_MHz": 67.0}, "S1": {"Vzz_1e21_V_per_m2": -6.39, "asymmetry": 0.64, "isotope": "33S", "quadrupole_coupling_size_MHz": 10.7, "highest_NQR_line_MHz": 5.71}, "S2": {"Vzz_1e21_V_per_m2": -13.1, "asymmetry": 0.85, "isotope": "33S", "quadrupole_coupling_size_MHz": 22.1, "highest_NQR_line_MHz": 12.3}, "S3": {"Vzz_1e21_V_per_m2": 9.97, "asymmetry": 0.1, "isotope": "33S", "quadrupole_coupling_size_MHz": 16.7, "highest_NQR_line_MHz": 8.38}, "S4": {"Vzz_1e21_V_per_m2": 7.88, "asymmetry": 0.54, "isotope": "33S", "quadrupole_coupling_size_MHz": 13.2, "highest_NQR_line_MHz": 6.92}, "S5": {"Vzz_1e21_V_per_m2": -16.1, "asymmetry": 0.04, "isotope": "33S", "quadrupole_coupling_size_MHz": 27.0, "highest_NQR_line_MHz": 13.5}, "S6": {"Vzz_1e21_V_per_m2": 5.9, "asymmetry": 0.53, "isotope": "33S", "quadrupole_coupling_size_MHz": 9.91, "highest_NQR_line_MHz": 5.18}}}, "ground_state": {"method": "r²SCAN", "program": "dft", "energy_above_hull_meV_per_atom": 92, "magnetic_order": "none"}, "notes_on_the_results": {"notes": ["By Löwdin's projections, Sb1's p orbital along the axis of Vzz holds 0.78 electrons, and the two across it 0.80 each on average; Sb2's p orbital along the axis of Vzz holds 0.87 electrons, and the two across it 0.76 each on average; Sb3's p orbital along the axis of Vzz holds 0.88 electrons, and the two across it 0.77 each on average. These counts move charge from anions to cations, so they compare only between sites with like neighbours, and to about 0.03 electron. In our tests an imbalance of under 0.2 electron followed the gradient poorly.", "At Ag, S1, S2, S3, S4, S5 and S6, a coarser mesh of k-points may change the gradient by up to a quarter, or by 0.04 × 10²¹ V/m² where it is small.", "Where the asymmetry is near 1, Vzz's sign and axis say little."]}, "run_times": {"this_property": ["r²SCAN single point with electric field gradients, 2 runs (20 atoms): 17 s (180 k-points) and 35 s (420 k-points) on 16 vCPUs (AMD EPYC).", "r²SCAN single point (20 atoms, 180 k-points): 40 s on 16 vCPUs (AMD EPYC).", "Together these used 25 vCPU-minutes."]}}